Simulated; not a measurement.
{"formula": "TbMnO3", "space_group": "Pnma", "property": "a calculation that gave no result", "of": "the optical frequencies, with the atoms that move in each", "method": {"name": "lattice dynamics at Γ, starting from the crystal as relaxed in LDA", "program": "our DFT code", "in_general": "The harmonic frequencies at the zone centre of the primitive cell are calculated in the ground state's own method and magnetic order, for a metal or an insulator. They leave out the longitudinal shift, anharmonicity and the rest of the zone, so they can't show that a crystal is stable. Against 15 or more crystals' measurements, r²SCAN's and HSE06's highest frequency was typically 2 or 3% off, more if soft. Our DFT code gives the force constants, or VASP the forces on displaced atoms, from which our own scripts take them. The scripts impose the crystal's symmetry and the acoustic sum rule, and find the modes.", "caveats": ["Our PAW files hold the 4f electrons of Tb in the core, as those of a trivalent ion, so its 4f moments and levels are left out unless a method treats that shell by name."]}, "notes": ["Its times may leave out other runs that it had begun."], "structure": {"cell": {"a": 5.696, "b": 7.244, "c": 5.13}, "sites": [["Tb", "4c", 0.0839, 0.25, 0.4781], ["Mn", "4a", 0, 0, 0], ["O", "4c", 0.4709, 0.25, 0.6033], ["O", "8d", 0.182, 0.5504, 0.6984]], "relaxed_in": "LDA", "starting_structure": "a measured one from the Crystallography Open Database"}, "notes_on_the_results": {"notes": ["It was stopped before it finished."]}, "run_times": {"this_calculation": ["Our DFT code, LDA DFPT Γ-point phonons with their ground state, unfinished (40 atoms, 210 k-points, spin-polarised): 10 h on 32 vCPUs (Intel Xeon)."]}}